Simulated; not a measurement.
{"series": "The ions of MoCpₙ(OMe)2, in the gas", "what_changes": "the number of Cp ligands, n", "about": "These values are gathered from the members' own records, and the series may have further members that aren't given here. A pair of members is compared in the methods that have both. The methods disagree on it if two put it in opposite orders, each by more than any stated margin, and it's otherwise too close to tell if one is within that margin. Signs are counted likewise. A percentage is null where the mean size is within the margin. Agreement between methods doesn't show that they're right.", "quantities": [{"quantity": "the vertical ionisation energy, in eV", "methods_and_checks": ["Single points in PySCF, in a triple-zeta basis with diffuse functions (quadruple zeta for CCSD(T)), on ωB97X-D3(BJ) structures, with a shared spin–orbit shift and, unless the value is vertical, zero-point energy. A member may never have been made. The check that follows covers only the members that are marked as within it. On 24 measured vertical ionisation energies of transition metals' compounds (d⁰ and d¹⁰ halides and oxides, metallocenes and two carbonyls), ωB97M-V is off by a mean of 0.22 eV (2.3%), which passes the limit of 5% that was set beforehand, as do its trends."], "members": [{"member": "MoCp(OMe)2", "note": "In ωB97M-V, MoCp(OMe)2⁺ at the neutral's structure is a mixture of spins (⟨S²⟩ is 0.44, against 0.00 for a pure singlet), and no energy is corrected for that.", "ωB97M-V": 6.17, "PBE0-D3(BJ)": 6.04, "r²SCAN-D4": 5.91, "B2GP-PLYP-D3(BJ)": 5.98}, {"member": "MoCp2(OMe)2", "ωB97M-V": 6.35, "PBE0-D3(BJ)": 6.17, "r²SCAN-D4": 6.09, "B2GP-PLYP-D3(BJ)": 6.17}], "agreement": {"margin": 0.05, "all methods": {"on_each_member's_sign": {"agree": 2, "disagree": 0}, "on_each_pair's_order": {"agree": 1, "disagree": 0}}, "PBE0-D3(BJ) against ωB97M-V": {"on_each_member's_sign": {"agree": 2, "disagree": 0}, "on_each_pair's_order": {"agree": 1, "disagree": 0}, "mean_difference": -0.155, "mean_absolute_difference_as_percent_of_the_mean_size": 2.5, "mean_absolute_difference_in_changes_between_members_as_percent_of_their_mean_size": 27.8}, "r²SCAN-D4 against ωB97M-V": {"on_each_member's_sign": {"agree": 2, "disagree": 0}, "on_each_pair's_order": {"agree": 1, "disagree": 0}, "mean_difference": -0.26, "mean_absolute_difference_as_percent_of_the_mean_size": 4.2, "mean_absolute_difference_in_changes_between_members_as_percent_of_their_mean_size": 0.0}, "B2GP-PLYP-D3(BJ) against ωB97M-V": {"on_each_member's_sign": {"agree": 2, "disagree": 0}, "on_each_pair's_order": {"agree": 1, "disagree": 0}, "mean_difference": -0.185, "mean_absolute_difference_as_percent_of_the_mean_size": 3.0, "mean_absolute_difference_in_changes_between_members_as_percent_of_their_mean_size": 5.6}}}, {"quantity": "the adiabatic ionisation energy, in eV", "methods_and_checks": ["Single points in PySCF, in a triple-zeta basis with diffuse functions (quadruple zeta for CCSD(T)), on ωB97X-D3(BJ) structures, with a shared spin–orbit shift and, unless the value is vertical, zero-point energy. A member may never have been made. Each ion has the lowest form that any start reached. Other isomers weren't searched for, and may lie lower. The check that follows covers only the members that are marked as within it. On 23 measured adiabatic ionisation energies of transition metals' compounds (small oxides, carbonyls, Cp compounds and three monofluorides), ωB97M-V is off by a mean of 0.22 eV (2.9%), which passes the limit of 5% that was set beforehand, as do its trends."], "members": [{"member": "MoCp(OMe)2", "ωB97M-V": 5.75, "PBE0-D3(BJ)": 5.73, "r²SCAN-D4": 5.7, "B2GP-PLYP-D3(BJ)": 5.5}, {"member": "MoCp2(OMe)2", "ωB97M-V": 5.99, "PBE0-D3(BJ)": 5.82, "r²SCAN-D4": 5.73, "B2GP-PLYP-D3(BJ)": 5.82}], "agreement": {"margin": 0.05, "all methods": {"on_each_member's_sign": {"agree": 2, "disagree": 0}, "on_each_pair's_order": {"agree": 0, "disagree": 0, "too_close_to_tell": 1}}, "PBE0-D3(BJ) against ωB97M-V": {"on_each_member's_sign": {"agree": 2, "disagree": 0}, "on_each_pair's_order": {"agree": 1, "disagree": 0}, "mean_difference": -0.095, "mean_absolute_difference_as_percent_of_the_mean_size": 1.6, "mean_absolute_difference_in_changes_between_members_as_percent_of_their_mean_size": 62.5}, "r²SCAN-D4 against ωB97M-V": {"on_each_member's_sign": {"agree": 2, "disagree": 0}, "on_each_pair's_order": {"agree": 0, "disagree": 0, "too_close_to_tell": 1}, "mean_difference": -0.155, "mean_absolute_difference_as_percent_of_the_mean_size": 2.6, "mean_absolute_difference_in_changes_between_members_as_percent_of_their_mean_size": 87.5}, "B2GP-PLYP-D3(BJ) against ωB97M-V": {"on_each_member's_sign": {"agree": 2, "disagree": 0}, "on_each_pair's_order": {"agree": 1, "disagree": 0}, "mean_difference": -0.21, "mean_absolute_difference_as_percent_of_the_mean_size": 3.6, "mean_absolute_difference_in_changes_between_members_as_percent_of_their_mean_size": 33.3}}}, {"quantity": "the adiabatic electron affinity, in eV", "methods_and_checks": ["Single points in PySCF, in a triple-zeta basis with diffuse functions (quadruple zeta for CCSD(T)), on ωB97X-D3(BJ) structures, with a shared spin–orbit shift and, unless the value is vertical, zero-point energy. A member may never have been made. Each ion has the lowest form that any start reached. Other isomers weren't searched for, and may lie lower. The check that follows covers only the members that are marked as within it. On 36 measured adiabatic electron affinities of transition metals' compounds (mostly oxides and carbonyls, with only two halides), ωB97M-V is off by a mean of 0.20 eV (9.8%), which passes the limit of 12% that was set beforehand, as do its trends."], "members": [{"member": "MoCp(OMe)2", "ωB97M-V": 0.74, "PBE0-D3(BJ)": 0.74, "r²SCAN-D4": 0.75, "B2GP-PLYP-D3(BJ)": 0.74}, {"member": "MoCp2(OMe)2", "note": "MoCp2(OMe)2⁻ has 2 stretched or broken Mo–C bonds (3.76, 3.80 Å). So this value isn't comparable with an intact ion's. The methods disagree on the spin of MoCp2(OMe)2⁻: the doublet is lower in B2GP-PLYP-D3(BJ), by up to 0.04 eV. The relaxed MoCp2(OMe)2⁻ is taken as the quartet in every method.", "ωB97M-V": 0.82, "PBE0-D3(BJ)": 0.79, "r²SCAN-D4": 0.77, "B2GP-PLYP-D3(BJ)": 0.38}], "agreement": {"margin": 0.05, "all methods": {"on_each_member's_sign": {"agree": 2, "disagree": 0}, "on_each_pair's_order": {"agree": 0, "disagree": 1}}, "PBE0-D3(BJ) against ωB97M-V": {"on_each_member's_sign": {"agree": 2, "disagree": 0}, "on_each_pair's_order": {"agree": 0, "disagree": 0, "too_close_to_tell": 1}, "mean_difference": -0.015, "mean_absolute_difference_as_percent_of_the_mean_size": 1.9, "mean_absolute_difference_in_changes_between_members_as_percent_of_their_mean_size": 37.5}, "r²SCAN-D4 against ωB97M-V": {"on_each_member's_sign": {"agree": 2, "disagree": 0}, "on_each_pair's_order": {"agree": 0, "disagree": 0, "too_close_to_tell": 1}, "mean_difference": -0.02, "mean_absolute_difference_as_percent_of_the_mean_size": 3.8, "mean_absolute_difference_in_changes_between_members_as_percent_of_their_mean_size": 75.0}, "B2GP-PLYP-D3(BJ) against ωB97M-V": {"on_each_member's_sign": {"agree": 2, "disagree": 0}, "on_each_pair's_order": {"agree": 0, "disagree": 1}, "mean_difference": -0.22, "mean_absolute_difference_as_percent_of_the_mean_size": 28.2, "mean_absolute_difference_in_changes_between_members_as_percent_of_their_mean_size": 550.0}}}, {"quantity": "the peak of the total cross section for ionisation by electrons, in Å²", "methods_and_checks": ["The binary-encounter-Bethe (BEB) model, on PySCF's Hartree–Fock orbitals with its threshold moved to DFT's ionisation energy, or on G₀W₀'s levels from ωB97X-D3(BJ). Both have core potentials beyond Ne. On 1 measured peak cross section of a transition metal's compound, BEB on Hartree–Fock's levels is off by 0.30 Å² (2.0%), but that is too few to judge."], "members": [{"member": "MoCp(OMe)2", "BEB on Hartree–Fock's levels": 24.2, "BEB on G₀W₀'s levels": 29.0}, {"member": "MoCp2(OMe)2", "BEB on Hartree–Fock's levels": 35.6, "BEB on G₀W₀'s levels": 42.0}], "agreement": {"BEB on G₀W₀'s levels against BEB on Hartree–Fock's levels": {"on_each_member's_sign": {"agree": 2, "disagree": 0}, "on_each_pair's_order": {"agree": 1, "disagree": 0}, "mean_difference": 5.6, "mean_absolute_difference_as_percent_of_the_mean_size": 18.7, "mean_absolute_difference_in_changes_between_members_as_percent_of_their_mean_size": 14.0}}}, {"quantity": "the mean static electronic polarisability, in Å³", "methods_and_checks": ["ωB97M-V without its VV10 term, in PySCF, with all electrons in x2c-TZVPPall and diffuse functions. The polarisability is the electronic part alone, from the dipole in small static fields. The check that follows covers only the members that are marked as within it. On 16 measured polarisabilities (of hydrides, halides, three metallocenes and OsO4), ωB97M-V is off by a mean of 0.31 Å³ (3.6%), which passes the limit of 6% that was set beforehand, as do its trends."], "members": [{"member": "MoCp(OMe)2", "ωB97M-V": 19.2}, {"member": "MoCp2(OMe)2", "ωB97M-V": 26.0}]}]}